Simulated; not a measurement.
{"formula": "La6Bi2Sb3Se", "space_group": "C2/m", "property": "Mössbauer parameters", "of": {"nucleus": "121Sb"}, "method": {"name": "r²SCAN+rVV10", "program": "dft", "known_error": "In our tests its isomer shifts missed 16 measured ones by 0.5 mm/s on average, and its quadrupole couplings missed 83 measured ones of various elements, three of them Sb's, by 10% in the median."}, "notes": ["The parameters are for atoms at rest. Velocities are for the γ ray of 37.13 keV. The coupling is eQVzz, for the ground level's tabulated quadrupole moment Q of −543 mb (Stone, IAEA, INDC(NDS)-0833, 2021). A site's number counts its element's sites in the structure's order.", "The isomer shift is against InSb, from the density at the nucleus by a straight line that is fitted to the measured shifts of 16 sites. In our tests that line put InSb itself at +0.47 mm/s, and not at zero. How well it ranks similar crystals hasn't been tested.", "Spin–orbit coupling is left out, which can move the gradients at and beside Bi and Sb. In our tests it moved some heavy elements' by next to nothing, and Bi's in Bi₂Se₃ by over half.", "Where the asymmetry is near 1, the signs and Vzz's axis say little."], "caution": "Some of these results are doubtful; see the notes after them.", "values": {"sites": {"Sb1": {"isomer_shift_mm_per_s": 1.15, "quadrupole_coupling_mm_per_s": 0.75, "Vzz_1e21_V_per_m2": 1.72, "asymmetry": 0.99}, "Sb2": {"isomer_shift_mm_per_s": 1.09, "quadrupole_coupling_mm_per_s": -0.5, "Vzz_1e21_V_per_m2": 1.14, "asymmetry": 0.49, "Vzz_axis": "at 27° to its shortest bond (to La)"}}, "mean_isomer_shift_mm_per_s": 1.11}, "structure": {"cell": {"a": 19.998, "b": 4.59, "c": 9.192, "beta": 103.29}, "sites": [["La", "4i", 0.164, 0, 0.5786], ["La", "4i", 0.1656, 0, 0.086], ["La", "4i", 0.4981, 0, 0.7454], ["Bi", "4i", 0.3348, 0, 0.1688], ["Sb", "2a", 0, 0, 0], ["Sb", "4i", 0.3327, 0, 0.6651], ["Se", "2c", 0, 0, 0.5]], "relaxed_in": "r²SCAN+rVV10", "starting_structure": "a calculated one from the Alexandria database"}, "ground_state": {"method": "r²SCAN+rVV10", "program": "dft", "energy_above_hull_meV_per_atom": 8, "magnetic_order": "none"}, "notes_on_the_results": {"notes": ["At Sb1 the asymmetry is so near 1 that the quadrupole coupling and Vzz have no sign.", "By Löwdin's projections, Sb1's valence shell holds 1.54 s and 3.91 p electrons, of which the p orbital along the axis of Vzz holds 1.30 electrons, and the two across it 1.30 each on average; Sb2's valence shell holds 1.54 s and 3.90 p electrons, of which the p orbital along the axis of Vzz holds 1.30 electrons, and the two across it 1.30 each on average. These counts move charge from anions to cations, so they compare only between sites with like neighbours, and to about 0.03 electron. In our tests an imbalance of under 0.2 electron followed the gradient poorly. In a few test crystals an s electron was worth about −19 mm/s of shift, and a p electron +1."]}, "run_times": {"this_property": ["r²SCAN+rVV10 single point with electric field gradients, 2 runs (12 atoms): 20 s (240 k-points) and 43 s (525 k-points) on 16 vCPUs (AMD EPYC).", "r²SCAN+rVV10 single point (12 atoms, 240 k-points): 37 s on 16 vCPUs (AMD EPYC).", "Together these used 27 vCPU-minutes."]}}